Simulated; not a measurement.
{"series": "recombinative desorption, as the crystal changes (reaction: CH₃* + H* → CH₄(g); face: (110); cover of the other sites: none; site: two bonded surface atoms)", "what_changes": "the crystal", "about": "These values are gathered from the members' own records, and the series may have further members that aren't given here. A pair of members is compared in the methods that have both. The methods disagree on it if two put it in opposite orders, each by more than any stated margin, and it's otherwise too close to tell if one is within that margin. Signs are counted likewise. A percentage is null where the mean size is within the margin. Agreement between methods doesn't show that they're right.", "quantities": [{"quantity": "the barrier from the lowest earlier minimum on the surface to the saddle, in eV", "methods_and_checks": ["Plane-wave PAW DFT on slabs in VASP 6.6.1, with no zero-point terms. A learned potential proposed the structures, r²SCAN+rVV10 converged them, and any other method is a single point on those. This sort of step missed our check against measurements. Against 6 measured barriers to the desorption of H₂ from Si, Ge and diamond, and of HCl and HBr from Ge, with zero-point terms added and the lowest of our mechanisms for each, r²SCAN+rVV10 was off by 0.33 eV on average (15% of their mean size), and too high in 4. On the same structures the error was 0.34 eV (15%) in HSE06-D3(BJ), 0.43 eV (19%) in rev-vdW-DF2, 0.49 eV (21%) in RPBE. Of 8 differences over 0.3 eV between those cases, r²SCAN+rVV10 had the right sign in 8, and was off by 0.63 eV (39%) on average. Most of the references rest on desorption peaks with an assumed prefactor, and are uncertain by about 15%. The largest misses, on diamond, are each for one mechanism. These checks, and any counts of repeated searches, are from calculations in our DFT code, another code. On our DFT code's structures for 81 cases, VASP's barriers and energies differed from that code's by a mean 0.016 eV in r²SCAN+rVV10 (1.4% of their mean size), by 0.009 eV or less in HSE06-D3(BJ) and RPBE (under 1%), and by 0.031 eV in rev-vdW-DF2 (3%). In the 38 quickest of 64 cases that were repeated whole, r²SCAN+rVV10's values differed by a median 0.013 eV (1%). But three of those searches ended with another path or site, and had values up to fourfold, or 1.5 eV, apart. RPBE has no dispersion term, so can put a state that dispersion binds, as it does a large adsorbed molecule, far too high. The methods' agreement is therefore also counted without it."], "members": [{"member": "AlAs, at two bonded surface atoms (Al–CH₃ and As–H)", "note": "Its own record lists a doubt.", "r²SCAN+rVV10": 1.33, "HSE06-D3(BJ)": 1.43, "rev-vdW-DF2": 1.28, "RPBE": 1.31}, {"member": "GaP, at two bonded surface atoms (Ga–CH₃ and P–H)", "note": "Its own record lists a doubt.", "r²SCAN+rVV10": 1.8, "HSE06-D3(BJ)": 1.89, "rev-vdW-DF2": 1.73, "RPBE": 1.75}], "agreement": {"margin": 0.03, "all methods but RPBE": {"on_each_member's_sign": {"agree": 2, "disagree": 0}, "on_each_pair's_order": {"agree": 1, "disagree": 0}}, "all methods": {"on_each_member's_sign": {"agree": 2, "disagree": 0}, "on_each_pair's_order": {"agree": 1, "disagree": 0}}, "HSE06-D3(BJ) against r²SCAN+rVV10": {"on_each_member's_sign": {"agree": 2, "disagree": 0}, "on_each_pair's_order": {"agree": 1, "disagree": 0}, "mean_difference": 0.095, "mean_absolute_difference_as_percent_of_the_mean_size": 6.1, "mean_absolute_difference_in_changes_between_members_as_percent_of_their_mean_size": 2.1}, "rev-vdW-DF2 against r²SCAN+rVV10": {"on_each_member's_sign": {"agree": 2, "disagree": 0}, "on_each_pair's_order": {"agree": 1, "disagree": 0}, "mean_difference": -0.06, "mean_absolute_difference_as_percent_of_the_mean_size": 3.8, "mean_absolute_difference_in_changes_between_members_as_percent_of_their_mean_size": 4.3}, "RPBE against r²SCAN+rVV10": {"on_each_member's_sign": {"agree": 2, "disagree": 0}, "on_each_pair's_order": {"agree": 1, "disagree": 0}, "mean_difference": -0.035, "mean_absolute_difference_as_percent_of_the_mean_size": 2.2, "mean_absolute_difference_in_changes_between_members_as_percent_of_their_mean_size": 6.4}}}, {"quantity": "the largest rise on the whole way from the reactants to the products, any desorption included, in eV", "methods_and_checks": ["Plane-wave PAW DFT on slabs in VASP 6.6.1, with no zero-point terms. A learned potential proposed the structures, r²SCAN+rVV10 converged them, and any other method is a single point on those. This sort of step missed our check against measurements. Against 6 measured barriers to the desorption of H₂ from Si, Ge and diamond, and of HCl and HBr from Ge, with zero-point terms added and the lowest of our mechanisms for each, r²SCAN+rVV10 was off by 0.33 eV on average (15% of their mean size), and too high in 4. On the same structures the error was 0.34 eV (15%) in HSE06-D3(BJ), 0.43 eV (19%) in rev-vdW-DF2, 0.49 eV (21%) in RPBE. Of 8 differences over 0.3 eV between those cases, r²SCAN+rVV10 had the right sign in 8, and was off by 0.63 eV (39%) on average. Most of the references rest on desorption peaks with an assumed prefactor, and are uncertain by about 15%. The largest misses, on diamond, are each for one mechanism. These checks, and any counts of repeated searches, are from calculations in our DFT code, another code. On our DFT code's structures for 81 cases, VASP's barriers and energies differed from that code's by a mean 0.016 eV in r²SCAN+rVV10 (1.4% of their mean size), by 0.009 eV or less in HSE06-D3(BJ) and RPBE (under 1%), and by 0.031 eV in rev-vdW-DF2 (3%). In the 38 quickest of 64 cases that were repeated whole, r²SCAN+rVV10's values differed by a median 0.013 eV (1%). But three of those searches ended with another path or site, and had values up to fourfold, or 1.5 eV, apart. RPBE has no dispersion term, so can put a state that dispersion binds, as it does a large adsorbed molecule, far too high. The methods' agreement is therefore also counted without it."], "members": [{"member": "AlAs, at two bonded surface atoms (Al–CH₃ and As–H)", "note": "Its own record lists a doubt.", "r²SCAN+rVV10": 1.33, "HSE06-D3(BJ)": 1.43, "rev-vdW-DF2": 1.28, "RPBE": 1.31}, {"member": "GaP, at two bonded surface atoms (Ga–CH₃ and P–H)", "note": "Its own record lists a doubt.", "r²SCAN+rVV10": 1.8, "HSE06-D3(BJ)": 1.89, "rev-vdW-DF2": 1.73, "RPBE": 1.75}], "agreement": {"margin": 0.03, "all methods but RPBE": {"on_each_member's_sign": {"agree": 2, "disagree": 0}, "on_each_pair's_order": {"agree": 1, "disagree": 0}}, "all methods": {"on_each_member's_sign": {"agree": 2, "disagree": 0}, "on_each_pair's_order": {"agree": 1, "disagree": 0}}, "HSE06-D3(BJ) against r²SCAN+rVV10": {"on_each_member's_sign": {"agree": 2, "disagree": 0}, "on_each_pair's_order": {"agree": 1, "disagree": 0}, "mean_difference": 0.095, "mean_absolute_difference_as_percent_of_the_mean_size": 6.1, "mean_absolute_difference_in_changes_between_members_as_percent_of_their_mean_size": 2.1}, "rev-vdW-DF2 against r²SCAN+rVV10": {"on_each_member's_sign": {"agree": 2, "disagree": 0}, "on_each_pair's_order": {"agree": 1, "disagree": 0}, "mean_difference": -0.06, "mean_absolute_difference_as_percent_of_the_mean_size": 3.8, "mean_absolute_difference_in_changes_between_members_as_percent_of_their_mean_size": 4.3}, "RPBE against r²SCAN+rVV10": {"on_each_member's_sign": {"agree": 2, "disagree": 0}, "on_each_pair's_order": {"agree": 1, "disagree": 0}, "mean_difference": -0.035, "mean_absolute_difference_as_percent_of_the_mean_size": 2.2, "mean_absolute_difference_in_changes_between_members_as_percent_of_their_mean_size": 6.4}}}, {"quantity": "the reaction energy, in eV", "methods_and_checks": ["Plane-wave PAW DFT on slabs in VASP 6.6.1, with no zero-point terms. A learned potential proposed the structures, r²SCAN+rVV10 converged them, and any other method is a single point on those. This sort of step missed our check against measurements. Against 6 measured barriers to the desorption of H₂ from Si, Ge and diamond, and of HCl and HBr from Ge, with zero-point terms added and the lowest of our mechanisms for each, r²SCAN+rVV10 was off by 0.33 eV on average (15% of their mean size), and too high in 4. On the same structures the error was 0.34 eV (15%) in HSE06-D3(BJ), 0.43 eV (19%) in rev-vdW-DF2, 0.49 eV (21%) in RPBE. Of 8 differences over 0.3 eV between those cases, r²SCAN+rVV10 had the right sign in 8, and was off by 0.63 eV (39%) on average. Most of the references rest on desorption peaks with an assumed prefactor, and are uncertain by about 15%. The largest misses, on diamond, are each for one mechanism. These checks, and any counts of repeated searches, are from calculations in our DFT code, another code. On our DFT code's structures for 81 cases, VASP's barriers and energies differed from that code's by a mean 0.016 eV in r²SCAN+rVV10 (1.4% of their mean size), by 0.009 eV or less in HSE06-D3(BJ) and RPBE (under 1%), and by 0.031 eV in rev-vdW-DF2 (3%). In the 38 quickest of 64 cases that were repeated whole, r²SCAN+rVV10's values differed by a median 0.013 eV (1%). But three of those searches ended with another path or site, and had values up to fourfold, or 1.5 eV, apart. RPBE has no dispersion term, so can put a state that dispersion binds, as it does a large adsorbed molecule, far too high. The methods' agreement is therefore also counted without it."], "members": [{"member": "AlAs, at two bonded surface atoms (Al–CH₃ and As–H)", "note": "Its own record lists a doubt.", "r²SCAN+rVV10": 0.06, "HSE06-D3(BJ)": 0.12, "rev-vdW-DF2": -0.02, "RPBE": -0.43}, {"member": "GaP, at two bonded surface atoms (Ga–CH₃ and P–H)", "note": "Its own record lists a doubt.", "r²SCAN+rVV10": 0.17, "HSE06-D3(BJ)": 0.24, "rev-vdW-DF2": 0.08, "RPBE": -0.38}], "agreement": {"margin": 0.03, "all methods but RPBE": {"on_each_member's_sign": {"agree": 1, "disagree": 0, "too_close_to_tell": 1}, "on_each_pair's_order": {"agree": 1, "disagree": 0}}, "all methods": {"on_each_member's_sign": {"agree": 0, "disagree": 2}, "on_each_pair's_order": {"agree": 1, "disagree": 0}}, "HSE06-D3(BJ) against r²SCAN+rVV10": {"on_each_member's_sign": {"agree": 2, "disagree": 0}, "on_each_pair's_order": {"agree": 1, "disagree": 0}, "mean_difference": 0.065, "mean_absolute_difference_as_percent_of_the_mean_size": 56.5, "mean_absolute_difference_in_changes_between_members_as_percent_of_their_mean_size": 9.1}, "rev-vdW-DF2 against r²SCAN+rVV10": {"on_each_member's_sign": {"agree": 1, "disagree": 0, "too_close_to_tell": 1}, "on_each_pair's_order": {"agree": 1, "disagree": 0}, "mean_difference": -0.085, "mean_absolute_difference_as_percent_of_the_mean_size": 73.9, "mean_absolute_difference_in_changes_between_members_as_percent_of_their_mean_size": 9.1}, "RPBE against r²SCAN+rVV10": {"on_each_member's_sign": {"agree": 0, "disagree": 2}, "on_each_pair's_order": {"agree": 1, "disagree": 0}, "mean_difference": -0.52, "mean_absolute_difference_as_percent_of_the_mean_size": 452.2, "mean_absolute_difference_in_changes_between_members_as_percent_of_their_mean_size": 54.5}}}]}